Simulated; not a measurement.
{"formula": "Cs2PbZnCl6", "space_group": "Fm-3m", "property": "electric field gradients and quadrupole couplings", "method": {"name": "r²SCAN+rVV10", "program": "dft", "known_error": "In our tests on 74 crystals, 83 quadrupole couplings of various elements lay typically 10% from the measured ones, and within 25% four times in five, though small ones can be far off."}, "notes": ["The gradients are for atoms at rest. Vzz is the tensor's principal value of largest size. A coupling is the size of eQVzz/h, for the isotope's tabulated quadrupole moment Q (Stone, IAEA, INDC(NDS)-0833, 2021).", "Spin–orbit coupling is left out, which can move the gradients at and beside Pb. In our tests it moved some heavy elements' by next to nothing, and Bi's in Bi₂Se₃ by over half.", "The remaining notes are on the crystal's structure and ground state.", "Without spin–orbit coupling, the gap in r²SCAN+rVV10 of a halide of Tl or Pb is typically about 10% too narrow.", "With spin–orbit coupling a gap in r²SCAN+rVV10 is usually too narrow, so it needn't be nearer the real one than the gap without."], "values": {"sites": {"Cs": {"Vzz_1e21_V_per_m2": 0.0}, "Pb": {"Vzz_1e21_V_per_m2": 0.0}, "Zn": {"Vzz_1e21_V_per_m2": 0.0}, "Cl": {"Vzz_1e21_V_per_m2": 11.0, "asymmetry": 0.0, "Vzz_axis": "along ⟨100⟩ (towards a neighbouring Zn)", "isotope": "35Cl", "quadrupole_coupling_size_MHz": 21.8, "highest_NQR_line_MHz": 10.9}}}, "structure": {"cell": {"a": 10.551}, "sites": [["Cs", "8c", 0.25, 0.25, 0.25], ["Pb", "4a", 0, 0, 0], ["Zn", "4b", 0.5, 0.5, 0.5], ["Cl", "24e", 0.2676, 0, 0]], "relaxed_in": "r²SCAN+rVV10", "starting_structure": "a calculated one from the Alexandria database"}, "ground_state": {"method": "r²SCAN+rVV10", "program": "dft", "energy_above_hull_meV_per_atom": 34, "magnetic_order": "none"}, "notes_on_the_results": {"notes": ["Among the atoms of Cl, Vzz lies along 3 different directions.", "By Löwdin's projections, Cl's p orbital along the axis of Vzz holds 1.75 electrons, and the two across it 1.89 each on average. These counts move charge from anions to cations, so they compare only between sites with like neighbours, and to about 0.03 electron. In our tests an imbalance of under 0.2 electron followed the gradient poorly."]}, "run_times": {"this_property": ["r²SCAN+rVV10 single point with electric field gradients (10 atoms, 5×5×5 k-mesh): 11 s on 4 vCPUs (Intel Xeon).", "r²SCAN+rVV10 single point (10 atoms, 5×5×5 k-mesh): 12 s on 4 vCPUs (Intel Xeon).", "Together these used 92 vCPU-seconds."]}}